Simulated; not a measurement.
{"formula": "Zr3CuC", "space_group": "Cmcm", "property": "relaxed structure and formation energy", "method": {"name": "r²SCAN", "program": "dft", "known_error": "On alloys and other crystals with few anions or none in our tests, it missed measured formation enthalpies by 0.05 eV per atom and volumes by 1.5% on average. Its competing phases and elements may have used any of our builds. Put on one zero, their energies agreed within 0.13 meV per atom in nine of ten, but about one magnetic run in fifty ended in another state."}, "notes": ["A learned potential took the relaxation's first steps, and DFT finished it. No distortion of lower symmetry was looked for, except any that an order of spins or orbitals brings, so the crystal may be unstable against one.", "The hull is built from a list of measured and predicted phases of these elements, in the same method. Most of those were relaxed by a learned potential and then loosely by DFT, which in a few left the potential's cell as it was.", "In our tests the cohesive energies of 22 transition metals missed by 0.4 eV per atom on average, and a compound carries its elements' errors in proportion.", "The states at the Fermi level are averaged over about 0.1 eV.", "A label such as Zr1 counts that element's sites, in the structure's order.", "The formation energy is relative to ω-Zr (lower in r²SCAN than its usual form), fcc Cu and graphite.", "Our list of phases has no other structure of this formula, so none was compared."], "values": {"formation_energy_eV_per_atom": -0.523, "energy_above_hull_meV_per_atom": 0, "cohesive_energy_eV_per_atom": 6.24, "band_gap_eV": 0.0, "states_at_fermi_level_per_eV_per_atom": 0.49, "unenhanced_sommerfeld_coefficient_mJ_per_K2_per_mol_of_atoms": 1.16, "density_g_per_cm3": 6.75, "volume_Å3_per_atom": 17.18, "magnetic_order": "none", "dimensions_of_bonding": 3, "is_polar": false, "nearest_neighbours_Å": {"Zr–C": 2.29, "Zr–Cu": 2.74}, "neighbours": {"Zr1": "2 C at 2.35 Å (145° apart), 2 Cu at 2.74 Å and 10 Zr (4 at 3.23, 4 at 3.33 and 2 at 3.37 Å)", "Zr2": "2 C at 2.29 Å (94° apart), 3 Cu (2 at 2.77 and 1 at 3.10 Å) and 10 Zr at 3.12 to 3.42 Å", "Cu": "8 Zr (2 at 2.74, 4 at 2.77 and 2 at 3.10 Å)", "C": "6 Zr (4 at 2.29 and 2 at 2.35 Å) [CZr₆ octahedron, angles 86 to 94°]"}, "shortest_distances_of_other_pairs_Å": {"Cu–Cu": 3.37}, "lowest_mixture_of_other_formulas": [{"formula": "Zr3C2", "space_group": "Fddd", "share_of_atoms": 0.5, "formation_energy_eV_per_atom": -0.885, "structure_is_from": "OQMD"}, {"formula": "Zr2Cu", "space_group": "I4/mmm", "share_of_atoms": 0.369, "formation_energy_eV_per_atom": -0.128, "structure_is_from": "the Materials Project"}, {"formula": "Zr7Cu10", "space_group": "Cmce", "share_of_atoms": 0.131, "formation_energy_eV_per_atom": -0.183, "structure_is_from": "the Materials Project"}], "energy_above_that_mixture_meV_per_atom": -9}, "structure": {"cell": {"a": 3.367, "b": 11.394, "c": 8.959}, "sites": [["Zr", "4c", 0, 0.0614, 0.25], ["Zr", "8f", 0, 0.3714, 0.0592], ["Cu", "4c", 0, 0.7506, 0.25], ["C", "4a", 0, 0, 0]], "relaxed_in": "r²SCAN", "before_relaxation": {"source": "a calculated one from the Open Quantum Materials Database", "space_group": "Cmcm", "cell": {"a": 3.372, "b": 11.431, "c": 8.991}, "sites": [["Zr", "4c", 0, 0.0588, 0.25], ["Zr", "8f", 0, 0.371, 0.0574], ["Cu", "4c", 0, 0.7496, 0.25], ["C", "4a", 0, 0, 0]]}}, "notes_on_the_results": {"notes": ["The relaxed crystal is itself among the listed phases, one from OQMD.", "No lower state came from starting with parallel or opposed spins."]}, "run_times": {"relaxation_and_ground_state": ["The learned potential PET-MAD, first guess at the structure, which DFT may not use (10 atoms): 15 s on 4 vCPUs (AMD EPYC).", "r²SCAN single point, 9 runs (10 atoms): from 9 s (180 k-points, light settings) to 33 s (180 k-points, spin-polarised, light settings) on 4 vCPUs (AMD EPYC), summing to 3.0 min.", "r²SCAN single point, 3 runs (spin-polarised, light settings): from 11 s (10 atoms, 180 k-points) to 18 s (20 atoms, 96 k-points) on 16 vCPUs (AMD EPYC), summing to 40 s.", "r²SCAN relaxation (10 atoms, 288 k-points, 5 steps): 12 s on 16 vCPUs (AMD EPYC).", "r²SCAN single point with band energies (10 atoms, 288 k-points, bands at 242 k-points): 14 s on 16 vCPUs (AMD EPYC).", "Together these used 31 vCPU-minutes."]}}